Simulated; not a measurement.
{"formula": "Ti3Ni2RhGa3", "space_group": "P-62m", "property": "a calculation that gave no result", "of": {"calculation": "magnetocrystalline anisotropy", "settings": {"functional": "r2SCAN", "self-consistent": false}}, "method": {"name": "magnetocrystalline anisotropy, for the crystal as relaxed in r²SCAN", "program": "dft"}, "caution": "The crystal's structure or ground state is in some doubt; see the notes after the results.", "structure": {"cell": {"a": 7.042, "c": 2.939}, "sites": [["Ti", "3f", 0.3776, 0, 0], ["Ni", "2d", "1/3", "2/3", 0.5], ["Rh", "1a", 0, 0, 0], ["Ga", "3g", 0.7015, 0, 0.5]], "relaxed_in": "r²SCAN", "starting_structure": "a calculated one from the Open Quantum Materials Database"}, "ground_state": {"method": "r²SCAN", "program": "dft", "energy_above_hull_meV_per_atom": 26, "magnetic_order": "ferromagnetic"}, "notes_on_the_results": {"notes": ["The anisotropy is not settled, since the spins' response to spin–orbit coupling could not be solved.", "The remaining notes are on the crystal's structure and ground state.", "DFT often gives a metal weak moments that the real one lacks, so this one's may not be real."]}, "run_times": {"this_calculation": ["r²SCAN single point with force-theorem magnetic anisotropy, stopped by an error (9 atoms, 351 k-points, spin-polarised): 38 s on 16 vCPUs (AMD EPYC)."]}}